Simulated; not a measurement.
{"material": "amorphous In₃₉Sn₃₉Ge₂₂ oxide", "nominal_atomic_percent": {"Ge": 7.84, "In": 13.9, "O": 64.35, "Sn": 13.9}, "how_its_cells_were_made": "The learned potential PET-MAD-S 1.6 cooled 6 melts of about 101 atoms (starting temperature 3300 to 3900 K) at 73 to 86 K/ps, with its pressure corrected to DFT's, to 45% of their starting temperature, and then to 300 K in a few ps. VASP, in r²SCAN+rVV10 without spin, then relaxed each glass's atoms and volume at 0 K. Springs kept the hot anions from pairing. So fast a quench leaves more disorder than a real glass has, and the composition may really crystallise or unmix.", "cell": "Number 1 of 6. One cell's values scatter about the glass's.", "atoms_in_the_cell": {"Ge": 8, "In": 14, "O": 65, "Sn": 14}, "structure": {"method": "A learned potential's quench, last relaxed in r²SCAN+rVV10 by our DFT code.", "cubic_cell_side_angstrom": 10.978, "positions_angstrom": {"Ge": [[8.57, 2.37, 5.71], [9.25, 1.47, 1.42], [3.42, 2.39, 5.53], [3.88, 3.94, 1.1], [1.53, 2.18, 2.78], [0.27, 7.47, 2.22], [7.65, 4.17, 2.78], [7.39, 10.87, 10.2]], "In": [[10.39, 4.84, 4.46], [4.04, 0.75, 0.42], [0.7, 3.37, 7.3], [4.49, 4.45, 8.62], [3.83, 8.79, 8.93], [0.25, 9.04, 9.56], [9.02, 2.29, 8.89], [6.14, 6.67, 0.5], [9.74, 10.43, 4.04], [2.6, 1.0, 8.37], [1.29, 9.43, 6.47], [2.2, 5.23, 3.18], [5.84, 1.35, 7.84], [6.92, 3.36, 10.86]], "O": [[8.9, 0.03, 2.29], [6.77, 4.86, 1.39], [7.88, 7.98, 7.52], [3.37, 6.43, 4.57], [8.84, 5.68, 8.32], [9.81, 9.67, 10.77], [10.14, 9.2, 7.45], [3.58, 5.0, 10.67], [1.83, 6.63, 1.49], [5.5, 7.67, 9.49], [4.19, 2.47, 8.4], [0.47, 9.42, 4.58], [4.61, 7.3, 1.66], [9.0, 3.84, 10.44], [8.79, 5.48, 3.1], [8.43, 9.05, 5.03], [7.24, 7.75, 2.24], [9.06, 3.18, 4.26], [10.16, 7.02, 0.86], [0.43, 4.82, 10.93], [4.09, 4.82, 2.54], [1.06, 9.08, 1.8], [0.07, 1.99, 8.98], [8.94, 0.62, 5.73], [2.65, 0.72, 2.14], [5.85, 5.53, 7.21], [3.32, 8.92, 3.03], [2.33, 1.34, 10.34], [7.13, 9.56, 0.28], [8.02, 7.02, 10.49], [10.96, 6.86, 9.15], [5.79, 0.56, 10.02], [7.03, 2.7, 8.89], [4.98, 2.66, 0.66], [9.21, 6.31, 5.52], [4.72, 1.26, 5.76], [0.8, 7.39, 6.66], [1.77, 3.97, 8.98], [10.92, 1.96, 1.16], [5.55, 9.06, 4.67], [8.08, 2.74, 1.82], [0.52, 6.5, 3.67], [2.02, 1.95, 6.57], [1.63, 10.04, 8.43], [3.1, 6.03, 8.21], [0.69, 3.77, 3.17], [2.71, 10.56, 5.28], [3.77, 9.72, 10.96], [6.98, 2.84, 6.28], [6.13, 5.14, 9.83], [9.65, 3.05, 6.95], [8.44, 1.23, 10.83], [2.87, 2.66, 3.91], [4.16, 10.64, 7.93], [3.38, 8.33, 6.78], [1.16, 4.85, 5.9], [2.25, 3.18, 1.27], [2.24, 7.83, 10.14], [9.7, 8.37, 2.85], [6.33, 6.38, 4.47], [6.36, 3.63, 3.82], [0.55, 0.91, 3.61], [4.09, 4.0, 5.98], [6.39, 10.57, 6.78], [8.22, 0.06, 8.61]], "Sn": [[1.85, 5.85, 9.89], [8.18, 7.3, 4.0], [2.5, 6.42, 6.36], [0.98, 2.83, 10.6], [9.62, 5.71, 10.32], [1.89, 10.3, 3.42], [8.7, 8.57, 1.01], [2.92, 8.33, 1.11], [4.81, 7.57, 3.66], [4.56, 10.14, 5.96], [5.97, 4.53, 5.5], [6.94, 6.56, 8.58], [8.23, 9.89, 6.88], [9.83, 7.13, 7.25]]}}, "density": {"method": "The volume that VASP's r²SCAN+rVV10 gave after the learned potential's quench.", "known_error": "It was 4% from the measured density (root mean square) in 45 oxide glasses and dense films.", "g_per_cm3": 6.14}, "thermal_conductivity": {"method": "Calculated by the harmonic theory of Allen and Feldman, in r²SCAN+rVV10 without spin, by our plane-wave PAW DFT code. That relaxed the cell's atoms again at its volume, to 0.003 eV/Å, and found its force constants by perturbation theory, at 500 eV and Γ. They were interpolated to 4×4×4 wavevectors, with the long-ranged forces of the Born charges. A mode's diffusivity sums its couplings to the others by the heat flux, and we gave that sum's delta function a Gaussian's standard deviation of 1.1 meV, which is four spacings of the lower half of the modes. The modes have Bose–Einstein statistics, and the structure is frozen at every temperature. Anharmonicity, the long free paths of sound waves, any electrons' heat and a film's interfaces are left out.", "known_error": "It usually reads low, and it failed its check on films. For about 55 bulk oxide glasses at room temperature, it gave a median 0.8 of the measured value, and 0.65 to 1.1 for eight in ten. About a quarter of those were measured as diffusivities, which we multiplied by our own heat capacities. For 19 oxide and nitride films the median was 0.8 too, but that range was 0.5 to 1.6, and it predicted the changes between one laboratory's films no better than assuming none. In–Zn and In–Ga–Zn oxides read 0.45 to 0.75, and no oxide of Hf or Zr could be checked. Other temperatures are nearly unchecked, and the cold values can be much lower still, as Si₃N₄'s was at 100 K.", "at_300_k_w_per_m_k": 0.713, "along_x_y_and_z_at_300_k_w_per_m_k": [0.69, 0.697, 0.754], "by_temperature_w_per_m_k": {"100 K": 0.396, "150 K": 0.523, "200 K": 0.61, "250 K": 0.671, "300 K": 0.713, "400 K": 0.766, "500 K": 0.795, "600 K": 0.812}}, "dielectric_response": {"method": "Perturbation theory in r²SCAN+rVV10 by our DFT code, on a shifted 2×2×2 mesh, with the ions' part from the harmonic modes at Γ. One soft mode can dominate that part in a cell.", "known_error": "These weren't themselves checked against measurements. In 356 oxide cells both constants were a median 2% above those of a method in VASP, whose static constant erred by about 25% against measured oxides. That one was 1.6 to 1.8 times too high for five of nine films with much La or Zr, and only 0.4 to 0.6 of the four highest measured constants, those of Nb₂O₅, SrTa₂O₆, LaLuO₃ and a bismuth borate.", "electronic_dielectric_constant": 4.02, "static_dielectric_constant": 13.5, "mean_born_charges_e": {"Ge": 3.63, "In": 3.31, "O": -2.03, "Sn": 4.05}}, "run_times": ["r²SCAN+rVV10 relaxation, perturbation theory with a field and Allen–Feldman sums in our DFT code (101 atoms): 725 s on 16 vCPUs (AMD EPYC)."]}